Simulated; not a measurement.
{"series": "Wet etching by HF, with 3 further water molecules: SiF₃ bound to a dopant", "what_changes": "the group that leaves", "about": "These values are gathered from the members' own records, and the series may have further members that aren't given here. A pair of members is compared in the methods that have both. The methods disagree on it if two put it in opposite orders, each by more than any stated margin, and it's otherwise too close to tell if one is within that margin. Signs are counted likewise. A percentage is null where the mean size is within the margin. Agreement between methods doesn't show that they're right.", "quantities": [{"quantity": "the free-energy barrier at 25 °C, in kJ/mol, as the largest rise from the separate reactants, their complex or an intermediate", "methods_and_checks": ["Each cluster is a free molecule, whose name gives the bond that breaks after a dash, or as atoms 1 and 2 of its SMILES, and one step's rate isn't a film's etch rate. The functionals' values are def2-TZVPD single points by PySCF 2.15.1, in SMD water unless another continuum is named, on B3LYP-D4's structures, which a learned potential proposed, and with B3LYP-D4's vibrations. Any CCSD(T) is Psi4 1.11's DLPNO, with MP2's correction to the basis limit and ωB97M-V's solvation. The separate reactants are the cluster alone, and the etchant with its waters, each at 1 mol/L but for water, which is pure. Every method's barrier is along the path whose top is the lowest found by ωB97M-V, though it may start from a minimum beside that path, and every method's highest free energy is on that same path, which needn't be the lowest by the other methods. These calculations missed their check against measurements. ωB97M-V's barriers are 13 kJ/mol (17%) off on average for molecules in water, and order 49 of 53 clearly different pairs rightly, but its differences are about as far off as the measured ones are large. Against films' etch rates it's 27 kJ/mol (30%) off for Si, Ge and their compounds, and 44 (54%) too low for metals' oxides. It orders only 24 of 35 clear pairs of films rightly, and wrongly makes nitride faster than silica in dilute HF, and Ge slower than Si in H₂O₂."], "members": [{"member": "SiF₃–SiH₃", "note": "Associative. Its record lists a doubt.", "ωB97M-V": 102.9, "PBE0-D3(BJ)": 106.4, "r²SCAN-D4": 94.1, "LC-ωPBE-D3(BJ)": 121.4, "CCSD(T)": 111.9, "ωB97M-V in C-PCM": 114.2}, {"member": "SiF₃–BH₃⁻", "note": "Associative.", "ωB97M-V": 120.6, "PBE0-D3(BJ)": 120.1, "r²SCAN-D4": 108.9, "LC-ωPBE-D3(BJ)": 118.8, "CCSD(T)": 123.6, "ωB97M-V in C-PCM": 124.9}, {"member": "SiF₃–PH₂", "note": "Associative.", "ωB97M-V": 38.3, "PBE0-D3(BJ)": 38.0, "r²SCAN-D4": 33.3, "LC-ωPBE-D3(BJ)": 37.7, "CCSD(T)": 43.6, "ωB97M-V in C-PCM": 42.6}, {"member": "SiF₃–AsH₂", "note": "Associative. Its record lists a doubt.", "ωB97M-V": 44.0, "CCSD(T)": 59.1, "ωB97M-V in C-PCM": 59.1}, {"member": "SiF₃–SbH₂", "note": "Associative.", "ωB97M-V": 63.4, "PBE0-D3(BJ)": 66.6, "r²SCAN-D4": 53.4, "LC-ωPBE-D3(BJ)": 56.5, "CCSD(T)": 76.5, "ωB97M-V in C-PCM": 67.9}]}, {"quantity": "the path's highest free energy above the separate reactants at 25 °C, in kJ/mol", "methods_and_checks": ["Each cluster is a free molecule, whose name gives the bond that breaks after a dash, or as atoms 1 and 2 of its SMILES, and one step's rate isn't a film's etch rate. The functionals' values are def2-TZVPD single points by PySCF 2.15.1, in SMD water unless another continuum is named, on B3LYP-D4's structures, which a learned potential proposed, and with B3LYP-D4's vibrations. Any CCSD(T) is Psi4 1.11's DLPNO, with MP2's correction to the basis limit and ωB97M-V's solvation. The separate reactants are the cluster alone, and the etchant with its waters, each at 1 mol/L but for water, which is pure. Every method's barrier is along the path whose top is the lowest found by ωB97M-V, though it may start from a minimum beside that path, and every method's highest free energy is on that same path, which needn't be the lowest by the other methods. These calculations missed their check against measurements. ωB97M-V's barriers are 13 kJ/mol (17%) off on average for molecules in water, and order 49 of 53 clearly different pairs rightly, but its differences are about as far off as the measured ones are large. Against films' etch rates it's 27 kJ/mol (30%) off for Si, Ge and their compounds, and 44 (54%) too low for metals' oxides. It orders only 24 of 35 clear pairs of films rightly, and wrongly makes nitride faster than silica in dilute HF, and Ge slower than Si in H₂O₂."], "members": [{"member": "SiF₃–SiH₃", "ωB97M-V": 102.9, "PBE0-D3(BJ)": 106.4, "r²SCAN-D4": 94.1, "LC-ωPBE-D3(BJ)": 121.4, "CCSD(T)": 111.9, "ωB97M-V in C-PCM": 114.2}, {"member": "SiF₃–BH₃⁻", "ωB97M-V": 120.6, "PBE0-D3(BJ)": 120.1, "r²SCAN-D4": 108.9, "LC-ωPBE-D3(BJ)": 118.8, "CCSD(T)": 123.6, "ωB97M-V in C-PCM": 124.9}, {"member": "SiF₃–PH₂", "ωB97M-V": 38.3, "PBE0-D3(BJ)": 38.0, "r²SCAN-D4": 33.3, "LC-ωPBE-D3(BJ)": 37.7, "CCSD(T)": 43.6, "ωB97M-V in C-PCM": 42.6}, {"member": "SiF₃–AsH₂", "ωB97M-V": 44.0, "CCSD(T)": 59.1, "ωB97M-V in C-PCM": 59.1}, {"member": "SiF₃–SbH₂", "ωB97M-V": 63.4, "PBE0-D3(BJ)": 66.6, "r²SCAN-D4": 53.4, "LC-ωPBE-D3(BJ)": 56.5, "CCSD(T)": 76.5, "ωB97M-V in C-PCM": 67.9}]}, {"quantity": "the free energy of the whole reaction with the neutral reagent, between separate molecules with no explicit water at 25 °C, in kJ/mol", "methods_and_checks": ["Each cluster is a free molecule, whose name gives the bond that breaks after a dash, or as atoms 1 and 2 of its SMILES, and one step's rate isn't a film's etch rate. The functionals' values are def2-TZVPD single points by PySCF 2.15.1, in SMD water unless another continuum is named, on B3LYP-D4's structures, which a learned potential proposed, and with B3LYP-D4's vibrations. Any CCSD(T) is Psi4 1.11's DLPNO, with MP2's correction to the basis limit and ωB97M-V's solvation. The separate reactants are the cluster alone, and the etchant with its waters, each at 1 mol/L but for water, which is pure.", "Against eight measured equilibria, ωB97M-V's net reactions are 28 kJ/mol (109%) too favourable for the four in which HF replaces a borate's OH, and 6 (47%) off on average for the rest.", "Against the NBS tables (Wagman et al., J. Phys. Chem. Ref. Data 11, Suppl. 2, 1982), ωB97M-V in SMD hydrates a lone HF 14 kJ/mol (43%) too weakly, and a water 4 kJ/mol (16%) too strongly, which by itself makes the side with HF too high."], "members": [{"member": "SiF₃–SiH₃", "ωB97M-V": -131.4, "PBE0-D3(BJ)": -113.3, "r²SCAN-D4": -132.9, "LC-ωPBE-D3(BJ)": -116.1, "CCSD(T)": -133.4, "ωB97M-V in C-PCM": -133.7}, {"member": "SiF₃–BH₃⁻", "ωB97M-V": -61.2, "PBE0-D3(BJ)": -50.5, "r²SCAN-D4": -69.9, "LC-ωPBE-D3(BJ)": -51.6, "CCSD(T)": -68.9, "ωB97M-V in C-PCM": -55.0}, {"member": "SiF₃–PH₂", "ωB97M-V": -102.2, "PBE0-D3(BJ)": -89.7, "r²SCAN-D4": -105.2, "LC-ωPBE-D3(BJ)": -92.6, "CCSD(T)": -106.9, "ωB97M-V in C-PCM": -106.4}, {"member": "SiF₃–AsH₂", "ωB97M-V": -92.3, "PBE0-D3(BJ)": -80.8, "r²SCAN-D4": -97.6, "LC-ωPBE-D3(BJ)": -84.8, "CCSD(T)": -96.9, "ωB97M-V in C-PCM": -100.5}, {"member": "SiF₃–SbH₂", "ωB97M-V": -95.0, "PBE0-D3(BJ)": -81.8, "r²SCAN-D4": -100.6, "LC-ωPBE-D3(BJ)": -86.8, "CCSD(T)": -99.7, "ωB97M-V in C-PCM": -104.3}], "agreement": {"margin": 4.0, "all methods": {"on_each_member's_sign": {"agree": 5, "disagree": 0}, "on_each_pair's_order": {"agree": 8, "disagree": 0, "too_close_to_tell": 2}}, "PBE0-D3(BJ) against ωB97M-V": {"on_each_member's_sign": {"agree": 5, "disagree": 0}, "on_each_pair's_order": {"agree": 9, "disagree": 0, "too_close_to_tell": 1}, "mean_difference": 13.2, "mean_absolute_difference_as_percent_of_the_mean_size": 13.7, "mean_absolute_difference_in_changes_between_members_as_percent_of_their_mean_size": 11.0}, "r²SCAN-D4 against ωB97M-V": {"on_each_member's_sign": {"agree": 5, "disagree": 0}, "on_each_pair's_order": {"agree": 9, "disagree": 0, "too_close_to_tell": 1}, "mean_difference": -4.82, "mean_absolute_difference_as_percent_of_the_mean_size": 5.0, "mean_absolute_difference_in_changes_between_members_as_percent_of_their_mean_size": 11.3}, "LC-ωPBE-D3(BJ) against ωB97M-V": {"on_each_member's_sign": {"agree": 5, "disagree": 0}, "on_each_pair's_order": {"agree": 9, "disagree": 0, "too_close_to_tell": 1}, "mean_difference": 10.0, "mean_absolute_difference_as_percent_of_the_mean_size": 10.4, "mean_absolute_difference_in_changes_between_members_as_percent_of_their_mean_size": 11.3}, "CCSD(T) against ωB97M-V": {"on_each_member's_sign": {"agree": 5, "disagree": 0}, "on_each_pair's_order": {"agree": 9, "disagree": 0, "too_close_to_tell": 1}, "mean_difference": -4.74, "mean_absolute_difference_as_percent_of_the_mean_size": 4.9, "mean_absolute_difference_in_changes_between_members_as_percent_of_their_mean_size": 7.7}, "ωB97M-V in C-PCM against ωB97M-V": {"on_each_member's_sign": {"agree": 5, "disagree": 0}, "on_each_pair's_order": {"agree": 8, "disagree": 0, "too_close_to_tell": 2}, "mean_difference": -3.56, "mean_absolute_difference_as_percent_of_the_mean_size": 6.3, "mean_absolute_difference_in_changes_between_members_as_percent_of_their_mean_size": 24.6}}}]}